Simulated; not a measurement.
{"material": "amorphous SiO₂/largely crystalline HfO₂ with an oxide layer of 75% Gd and 25% Li", "family": "dipole layers between amorphous silica and largely crystalline hafnia", "design": {"dopant": "Gd", "codopant": "Li", "share": 25}, "added_cations_1e14_per_cm2": {"Gd": 5.44, "Li": 1.81}, "method": "Learned potentials made this structure. NEP89 quenched the two films, and PET-MAD relaxed them, and then, with every mass set to 25 u, melted the middle of the stack at 5000 K, held it at 3200 K for 4.5 ps, cooled it to 1400 K in 9 ps and then to 100 K, and relaxed it. r²SCAN in VASP at 420 eV (PAW, Γ point, dipole correction) then relaxed it for up to 12 steps, towards 0.12 eV/Å. Atoms tagged 0 stayed where the potentials put them, and those tagged 2 moved as one body. A threshold shift is the vacuum step of a blank, which is the same stack with a layer of HfO₂, less this stack's. The learned potential is poor for open 4f shells, so it melted Y in place of Gd, and only the DFT relaxation tells the two apart. There Gd is trivalent, with its 4f electrons held in the core, so their levels are left out of the gap. Our DFT code has no PAW file of Eu, Gd or Yb with 4f in the core, so VASP calculated these cells. The undoped ones are our DFT code's.", "check_against_measurements": "This method missed its check: for six elements, differences between mean shifts were 0.32 V off, where 0.25 was allowed and predicting no change gives 0.44. That supports a large change's direction, and not its size. The other quantities are unchecked. Measured with Gd alone, in other stacks: about −0.35 V from a cap of unknown dose, though +0.11 V without the gate's silicon overlayer (Caraveo-Frescas et al., Applied Physics Letters, 2012). No measured shift was compared for Li.", "limits": "There is no silicon channel, gate metal or fixed charge, and the layer was put at the interface by hand. The potentials have no explicit long-range electrostatics. PET-MAD's energies favour large dipoles more than r²SCAN's do, so it probably exaggerates differences between layers. The slab's free faces can set its gap. The melt's height is fixed by an assumed volume for each oxide, which the added thickness mostly repeats.", "note": "This is one small glass. Its step scatters from glass to glass by 0.6 to 1.2 V, depending on the layer, so only the mean of many is a prediction. A state's shares are of its weight inside VASP's PAW spheres, and another division would give other shares.", "zero_of_the_shifts": "The blank only adds HfO₂ to HfO₂, which should shift nothing, yet its vacuum step lies 0.26 ± 0.05 V from that of the stack with no layer, for an unknown cause. So the zero of these shifts is unsure by about that much, and those from the blank were mostly more negative than the measured ones.", "threshold_shift_of_all_cells_V": {"mean": -0.629, "standard_error": 0.085, "cells": 126, "mean_from_the_stack_with_no_layer": -0.366}, "r2SCAN": {"vacuum_step_hafnia_less_silica_eV": -0.952, "slab_gap_eV": 4.026, "highest_filled_state_shares": {"O": 0.96, "Si": 0.01, "Hf": 0.01, "Gd": 0.02, "Li": 0.0}, "lowest_empty_state_shares": {"O": 0.14, "Si": 0.0, "Hf": 0.83, "Gd": 0.03, "Li": 0.0}, "threshold_shift_V": -1.051, "largest_force_left_eV_per_angstrom": 0.154, "dopants": {"Gd": {"effective_coordination_number": 5.74, "oxygen_bond_angstrom": 2.305, "share_of_its_oxygens_on_Si": 0.6, "share_of_its_oxygens_on_Hf": 0.53}, "Li": {"effective_coordination_number": 2.79, "oxygen_bond_angstrom": 1.944, "share_of_its_oxygens_on_Si": 1.0, "share_of_its_oxygens_on_Hf": 0.17}}, "Si_O_Si_bridges": 39, "oxygens_on_one_Si": 18, "O_O_bonds": 0}, "structure_from_the_learned_potentials": {"cell_angstrom": [10.5, 10.5, 30.0], "elements": "O O Si O Si Si Si O O O O Si O O O O O O O Si O Si O Si O Si Si O O Si O Si O O O O O Si O O Si O Si Si O O Si O O O O Si Si O O O Si O Si O O O O O O O O Si O Si Si O Hf O O Hf O Hf O O Hf O Hf O O O O O Hf Hf O O Hf O O O O Hf O O Hf O O O O O O O Hf Hf O O O O Hf O Hf O Hf Hf O O Hf Hf Hf O O Hf O O Hf O Hf O O O O Hf O Hf O O O O O Gd O Gd O Li O O O O Gd Li Gd O Gd O O Gd", "tags": "011100011011011010010101011011011011110001000101111110110001100010011101221111111222212112211211212112111122122121222221122211212222211122112121111111111111111111", "positions_angstrom": [[1.367, 3.552, 9.465], [0.371, 4.031, 11.764], [6.741, 5.009, 10.071], [4.009, 3.066, 14.546], [2.68, 0.043, 7.67], [1.785, 3.06, 7.969], [7.221, 2.867, 6.354], [4.476, 8.272, 13.498], [8.915, 9.911, 11.419], [1.906, 1.447, 7.902], [8.304, 2.186, 16.042], [4.624, 9.265, 12.295], [5.672, 4.278, 9.057], [1.419, 4.778, 16.903], [3.69, 6.783, 15.79], [3.459, 10.0, 9.016], [3.744, 0.129, 12.23], [0.466, 3.497, 7.044], [2.461, 7.602, 8.996], [2.26, 0.737, 12.531], [6.526, 1.433, 5.953], [10.275, 7.008, 13.309], [8.234, 2.994, 7.706], [7.388, 10.233, 10.956], [9.153, 5.465, 6.976], [5.215, 6.318, 15.643], [2.168, 0.664, 15.748], [6.089, 9.77, 7.187], [5.782, 3.042, 12.548], [7.914, 1.465, 14.585], [8.081, 5.749, 9.294], [10.446, 9.37, 11.296], [2.152, 2.125, 11.695], [5.876, 3.805, 6.567], [2.11, 0.768, 14.136], [9.256, 5.667, 13.06], [5.982, 5.943, 11.095], [1.85, 3.611, 11.079], [10.291, 7.312, 8.289], [7.688, 7.738, 7.764], [4.943, 3.433, 7.878], [9.905, 7.795, 14.62], [8.811, 6.591, 8.097], [9.366, 3.856, 6.824], [3.839, 0.305, 6.522], [3.863, 8.277, 11.131], [5.399, 0.698, 6.919], [2.955, 4.689, 11.427], [7.171, 1.327, 10.989], [5.557, 5.856, 14.154], [10.412, 7.881, 11.955], [0.117, 4.654, 13.267], [7.223, 2.619, 11.927], [5.242, 8.067, 8.977], [7.646, 3.872, 10.935], [0.026, 3.662, 14.461], [3.756, 8.474, 9.548], [8.5, 3.417, 5.434], [6.584, 8.789, 8.354], [6.168, 9.554, 11.789], [1.087, 6.0, 13.443], [1.533, 9.385, 7.374], [3.312, 3.668, 7.667], [7.314, 9.8, 9.403], [5.038, 2.453, 17.202], [0.505, 9.265, 9.766], [5.182, 1.82, 8.109], [6.586, 8.29, 17.439], [1.286, 9.856, 16.29], [5.51, 2.777, 14.155], [1.046, 8.33, 8.552], [1.016, 10.294, 12.061], [8.403, 9.646, 23.031], [4.905, 0.582, 24.558], [6.635, 7.096, 18.613], [1.354, 0.243, 19.309], [1.389, 9.478, 20.92], [4.906, 5.456, 19.117], [6.869, 1.328, 18.614], [10.231, 9.444, 18.894], [10.162, 2.801, 20.469], [10.151, 5.514, 22.75], [1.399, 4.395, 23.035], [3.153, 0.258, 22.747], [3.152, 5.506, 22.74], [8.407, 1.624, 20.66], [10.153, 0.264, 22.739], [6.315, 7.503, 16.06], [3.215, 8.129, 20.385], [6.653, 6.982, 24.132], [1.401, 0.58, 24.56], [4.914, 4.117, 20.882], [6.833, 3.444, 16.885], [1.398, 3.022, 24.509], [2.941, 9.504, 18.875], [8.43, 4.158, 20.862], [4.898, 3.024, 24.513], [8.54, 5.387, 19.117], [3.151, 2.98, 22.553], [8.218, 9.437, 20.692], [6.622, 2.704, 20.426], [8.4, 5.834, 24.566], [5.309, 5.151, 16.878], [3.404, 6.904, 18.644], [4.981, 9.305, 20.875], [1.362, 1.632, 20.753], [10.152, 8.237, 22.552], [6.652, 8.235, 22.549], [6.579, 7.996, 20.566], [10.153, 6.984, 24.138], [4.902, 5.833, 24.555], [4.948, 6.769, 20.654], [10.153, 2.988, 22.552], [8.362, 4.731, 17.151], [3.153, 6.979, 24.128], [3.152, 8.232, 22.544], [10.154, 1.73, 24.133], [6.654, 0.263, 22.742], [6.653, 1.728, 24.137], [3.136, 2.829, 20.407], [6.63, 4.187, 18.975], [8.404, 0.581, 24.559], [1.402, 9.646, 23.031], [3.153, 1.729, 24.137], [10.165, 7.982, 20.355], [10.12, 4.08, 18.928], [8.402, 8.276, 24.505], [4.704, 0.803, 18.229], [4.902, 8.274, 24.502], [8.404, 3.022, 24.507], [4.902, 4.391, 23.034], [6.653, 5.51, 22.743], [8.403, 4.398, 23.037], [3.625, 0.241, 16.384], [2.856, 1.588, 18.74], [8.337, 6.876, 20.625], [1.404, 8.274, 24.504], [4.904, 9.645, 23.031], [4.893, 1.643, 20.204], [8.515, 0.244, 19.146], [1.404, 5.833, 24.561], [8.712, 0.088, 14.631], [6.647, 2.984, 22.556], [10.035, 6.709, 18.755], [8.242, 2.346, 13.181], [3.245, 8.544, 16.879], [10.138, 1.444, 18.748], [1.442, 5.484, 18.947], [1.613, 2.054, 16.344], [7.336, 5.233, 13.862], [5.34, 9.274, 17.789], [1.44, 4.134, 20.856], [7.932, 9.203, 17.538], [1.458, 7.039, 20.535], [10.29, 3.411, 16.59], [9.4, 4.58, 10.665], [4.274, 6.196, 12.423], [3.358, 4.205, 18.856], [3.223, 3.687, 16.477], [6.256, 1.321, 14.499], [6.57, 3.759, 14.949], [9.643, 9.31, 15.996]]}, "structure_after_r2SCAN": {"cell_angstrom": [10.5, 10.5, 30.0], "elements": "O O Si O Si Si Si O O O O Si O O O O O O O Si O Si O Si O Si Si O O Si O Si O O O O O Si O O Si O Si Si O O Si O O O O Si Si O O O Si O Si O O O O O O O O Si O Si Si O Hf O O Hf O Hf O O Hf O Hf O O O O O Hf Hf O O Hf O O O O Hf O O Hf O O O O O O O Hf Hf O O O O Hf O Hf O Hf Hf O O Hf Hf Hf O O Hf O O Hf O Hf O O O O Hf O Hf O O O O O Gd O Gd O Li O O O O Gd Li Gd O Gd O O Gd", "tags": "011100011011011010010101011011011011110001000101111110110001100010011101221111111222212112211211212112111122122121222221122211212222211122112121111111111111111111", "positions_angstrom": [[1.367, 3.552, 9.465], [0.397, 4.277, 11.644], [6.72, 5.039, 10.07], [4.043, 3.439, 14.252], [2.68, 0.043, 7.67], [1.785, 3.06, 7.969], [7.221, 2.867, 6.354], [4.287, 8.719, 13.597], [8.918, 9.88, 11.414], [1.906, 1.447, 7.902], [8.32, 2.563, 15.93], [4.583, 9.499, 12.266], [5.672, 4.278, 9.057], [1.369, 5.309, 16.564], [3.676, 6.87, 15.398], [3.459, 10.0, 9.016], [3.726, 0.334, 11.973], [0.466, 3.497, 7.044], [2.461, 7.602, 8.996], [2.295, 1.004, 12.366], [6.526, 1.433, 5.953], [10.48, 7.206, 13.38], [8.234, 2.994, 7.706], [7.415, 10.278, 10.937], [9.153, 5.465, 6.976], [5.294, 6.79, 15.383], [2.324, 1.149, 15.557], [6.089, 9.77, 7.187], [5.797, 2.99, 12.386], [7.964, 1.673, 14.576], [8.081, 5.749, 9.294], [10.505, 9.535, 11.289], [2.277, 2.428, 11.643], [5.876, 3.805, 6.567], [2.212, 1.061, 13.958], [9.378, 5.958, 13.018], [5.942, 5.975, 11.077], [1.884, 3.847, 11.004], [10.291, 7.312, 8.289], [7.688, 7.738, 7.764], [4.943, 3.433, 7.878], [10.152, 7.937, 14.729], [8.811, 6.591, 8.097], [9.366, 3.856, 6.824], [3.839, 0.305, 6.522], [3.906, 8.365, 11.151], [5.399, 0.698, 6.919], [2.955, 4.981, 11.256], [7.31, 1.381, 10.87], [5.88, 6.419, 13.957], [10.714, 8.148, 12.099], [0.156, 4.846, 13.161], [7.279, 2.648, 11.844], [5.242, 8.067, 8.977], [7.679, 3.94, 10.906], [-0.015, 3.789, 14.278], [3.756, 8.474, 9.548], [8.5, 3.417, 5.434], [6.584, 8.789, 8.354], [6.154, 9.702, 11.803], [1.231, 6.105, 13.419], [1.533, 9.385, 7.374], [3.312, 3.668, 7.667], [7.314, 9.8, 9.403], [5.031, 3.086, 16.936], [0.505, 9.265, 9.766], [5.182, 1.82, 8.109], [6.603, 8.903, 17.224], [1.495, 10.321, 16.132], [5.548, 2.991, 14.013], [1.046, 8.33, 8.552], [0.985, 10.672, 11.869], [8.455, 10.368, 22.642], [4.957, 1.303, 24.169], [6.75, 7.624, 18.275], [1.438, 0.898, 18.926], [1.429, 10.201, 20.54], [4.983, 6.073, 18.796], [6.911, 2.03, 18.282], [10.272, 10.135, 18.496], [10.233, 3.487, 20.125], [10.202, 6.236, 22.36], [1.45, 5.116, 22.646], [3.205, 0.98, 22.357], [3.203, 6.227, 22.351], [8.487, 2.314, 20.275], [10.205, 0.985, 22.349], [5.929, 8.263, 15.894], [3.279, 8.803, 19.996], [6.704, 7.703, 23.742], [1.452, 1.302, 24.17], [4.954, 4.83, 20.527], [6.881, 3.916, 16.649], [1.45, 3.744, 24.12], [2.994, 10.118, 18.494], [8.465, 4.859, 20.515], [4.949, 3.745, 24.124], [8.554, 6.06, 18.748], [3.202, 3.701, 22.164], [8.275, 10.156, 20.307], [6.691, 3.373, 20.108], [8.452, 6.555, 24.176], [5.516, 5.715, 16.631], [3.511, 7.537, 18.247], [5.014, 10.011, 20.545], [1.407, 2.329, 20.361], [10.203, 8.958, 22.163], [6.703, 8.957, 22.159], [6.614, 8.722, 20.187], [10.204, 7.706, 23.748], [4.954, 6.554, 24.165], [5.018, 7.488, 20.256], [10.205, 3.709, 22.162], [8.391, 5.24, 16.838], [3.204, 7.7, 23.738], [3.204, 8.953, 22.155], [10.205, 2.452, 23.744], [6.705, 0.984, 22.352], [6.705, 2.45, 23.747], [3.183, 3.501, 20.053], [6.692, 4.809, 18.677], [8.455, 1.302, 24.17], [1.454, 10.367, 22.641], [3.204, 2.45, 23.748], [10.183, 8.677, 19.967], [10.148, 4.791, 18.635], [8.453, 8.997, 24.115], [4.762, 1.433, 17.966], [4.953, 8.995, 24.113], [8.456, 3.744, 24.117], [4.953, 5.112, 22.645], [6.705, 6.232, 22.354], [8.454, 5.119, 22.647], [3.82, 0.775, 16.135], [2.954, 2.204, 18.463], [8.391, 7.592, 20.261], [1.456, 8.996, 24.114], [4.955, 10.366, 22.641], [4.958, 2.348, 19.914], [8.57, 0.958, 18.763], [1.456, 6.554, 24.171], [8.794, 0.321, 14.723], [6.699, 3.705, 22.166], [10.017, 7.44, 18.315], [8.28, 2.412, 13.102], [3.509, 9.006, 16.438], [10.212, 2.141, 18.373], [1.479, 6.154, 18.563], [1.76, 2.534, 16.125], [7.487, 5.53, 13.657], [5.469, 9.888, 17.807], [1.5, 4.827, 20.496], [7.955, 9.776, 17.296], [1.486, 7.784, 20.109], [10.333, 3.791, 16.456], [9.409, 4.606, 10.502], [4.226, 6.366, 12.436], [3.412, 4.858, 18.499], [3.275, 4.41, 16.095], [6.289, 1.577, 14.536], [6.58, 4.083, 14.683], [9.881, 9.543, 16.064]]}, "run_times": ["melt and quench of 2 cells with the learned potential PET-MAD, 64 runs (162 atoms): 2,185 to 7,418 s each on 4 vCPUs (AMD EPYC, Intel Xeon).", "r²SCAN relaxation in VASP, 126 runs (162 atoms): 1,263 to 5,955 s each on 16 vCPUs (AMD EPYC, Intel Xeon).", "HSE06 single point in VASP, 4 runs (162 atoms): 1,555 to 2,656 s each on 16 vCPUs (AMD EPYC)."]}